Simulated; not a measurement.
{"formula": "LaBiS", "space_group": "I4/mmm", "property": "optical response and colour of a metal", "method": {"name": "r²SCAN+rVV10", "program": "dft", "known_error": "In our tests on 21 metals, its reflectance near 633 nm missed the measured one by 4 percentage points in the median, but by 19 to 28 in copper, TiN and AuAl₂, and in an earlier test by 38 in VN."}, "notes": ["The spectrum is that of independent particles, without local fields or spin–orbit coupling. The free electrons' damping isn't calculated, but taken as 0.1 eV. The transitions between bands are smeared by 0.1 eV, and their lifetimes, which would smooth peaks and dips, are left out.", "r²SCAN+rVV10 misplaces the f levels of La, so the transitions from or to them are unreliable.", "The lowest plasmon is taken as the first energy at which ε₁ rises through zero with an ε₂ under 2, or under 5 if that zero is sharp. The strongest peak of energy loss can lie far higher. Over 8 eV ε₁ often grazes zero, so the plasmon can be many eV wide, and another zero could have counted. Its energy hasn't been tested against measurement."], "caution": "The crystal's structure or ground state is in some doubt; see the notes after the results.", "values": {"unscreened_plasma_energy_of_free_electrons_eV": 4.92, "least_unscreened_plasma_energy_over_polarisations_eV": 0.8, "polarisation_of_plasmon_and_onset": "across c", "lowest_plasmon_eV": 11.82, "interband_onset_eV": null, "reflectance_percent": {"450 nm": 33, "550 nm": 46, "633 nm": 44, "650 nm": 47}, "permittivity_at_633_nm": {"ε1": 3.3, "ε2": 5.2}, "dip_in_reflectance": {"wavelength_nm": 480, "reflectance_percent": 31}, "interband_ε2": {"0.5 eV": 2.6, "0.75 eV": 8.1, "1 eV": 6.0, "1.25 eV": 4.2, "1.5 eV": 3.5, "2 eV": 5.6, "3 eV": 9.4, "5 eV": 7.6}, "colour_CIELAB": {"L*": 71, "a*": -1, "b*": 12, "C*": 12}, "sunlight_absorbed_by_an_opaque_piece_percent": 45, "daylight_through_a_10_nm_film_percent": 46, "width_of_hyperbolic_range_eV": 1.54, "absorption_of_a_small_sphere_in_water_um2_per_um3": {"400 to 700 nm": 25, "700 to 1350 nm": 5.5}, "mean_interband_ε2_from_800_to_2500_nm": 5.3}, "structure": {"cell": {"a": 4.282, "c": 18.19}, "sites": [["La", "4e", 0, 0, 0.1566], ["Bi", "4c", 0, 0.5, 0], ["S", "4e", 0, 0, 0.314]], "relaxed_in": "r²SCAN+rVV10", "starting_structure": "a calculated one from the Alexandria database"}, "ground_state": {"method": "r²SCAN+rVV10", "program": "dft", "energy_above_hull_meV_per_atom": 9, "magnetic_order": "none"}, "notes_on_the_results": {"notes": ["A reflectance is a flat surface's at normal incidence, and the colour is that of its mirror reflection in daylight. They and ε are means over polarisations. The film is free-standing, and the sunlight is AM1.5G. The sphere is far smaller than the wavelength, and a value for a range is a mean over photon energy. The dip is the lowest clear local minimum from 390 to 750 nm, and its place is only rough.", "The crystal is so anisotropic that the film is calculated from the whole tensor of ε, and not from its mean. The film's value is the daylight that passes through flat grains which are much wider than the wavelength, averaged over all their orientations, for unpolarised light that falls face on. A single crystal 10 nm thick would pass 43 to 55%, depending on its orientation. A film whose grains are far smaller than its thickness would pass 46%, by Bruggeman's effective medium. We haven't tested either model of the grains against a measured film, and grains of a size between them can give a value outside both.", "The free electrons' plasma energy is 4.92 eV (6.0 across c and 0.8 along c). The plasmon is given for light polarised across c, where the crystal conducts best. That polarisation's ε₁ first rises through zero at 2.49 eV, but with an ε₂ of 4.3 that is too damped to count as a plasmon. With such a loss a zero counts only if its width is under a fifth of its energy, and this one's width is 0.60 eV. The lowest zero that is sharp, or has little loss, is the plasmon at 11.82 eV.", "Up to 8 eV, the mean ε₂ of the transitions between bands has local peaks of 8.7 at 0.8 eV and 9.6 at 3.3 eV. For light polarised across c, the ε₂ of the transitions between bands is already over 1 at 0.3 eV, the lowest energy that is looked at, so no onset is given. A clear window, in which it stays under 1 just above the plasmon, is looked for only where the plasmon lies under 5 eV.", "At 633 nm, by axis, ε is −2.9 + 5.6i across c and 16 + 4.4i along c. Depending on the polarisation, it reflects 47% across c and 37% along c, a contrast of 11 points by the unrounded values.", "Between 0.5 and 5 eV, a small sphere of it in water absorbs with its most prominent peak at 2.36 eV, where its cross-section for each volume is 35 μm² per μm³ and ε is −2.0 + 4.5i for the polarisation that absorbs most. By 5 eV that cross-section has risen further, to 54. The sphere's plasmon needs ε₁ near −3.5 and a small ε₂.", "From 0.3 eV, the lowest energy that is looked at, to 1.84 eV the crystal is hyperbolic: ε₁ is negative for one polarisation and positive for another, and in both larger in size than ε₂. The loss matters least at 0.54 eV, where ε is −148 + 26i across c and 15 + 1.6i along c. Its upper end is set by the negative ε₁, and just beyond it ε is −4.9 + 5.0i across c.", "The remaining notes are on the crystal's structure and ground state.", "The crystal lies 9 meV per atom above another structure of this formula, one built by analogy with a form of LaPS, in space group P4/nmm."]}, "run_times": {"this_property": ["r²SCAN+rVV10 single point with independent-particle optics (6 atoms, 400 k-points, 200-point k-mesh for the optics, 103 bands, k·p interpolation between the k-points): 45 s on 4 vCPUs (AMD EPYC)."]}}